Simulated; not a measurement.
{"formula": "Zn4BeS5", "space_group": "I-4m2", "property": "point defect", "of": {"defect": "interstitial H"}, "method": {"name": "HSE06 supercell at one k-point, with the atoms held where r²SCAN left them after a search in PBEsol, and corrected for its size", "program": "VASP 6.6.1, with our DFT code for the band gap and the permittivities, and pydefect 0.10.1 for the correction", "known_error": "Hydrogen's levels were 0.09 eV from measured ones on average in eight semiconductors, though in wide gaps it came out deep where a shallow state is also seen."}, "notes": ["Charges from +1 to −1 were calculated, in a supercell of 90 atoms whose images lie 11.2 Å apart. There, at one mean-value k-point, away from Γ, VASP relaxed ten defect structures with PBEsol, and then, with r²SCAN, the best at each charge that the defect held. A relaxation stops, often at its first step in the second functional, once it is predicted to gain under 4 meV more in the first or 8 meV in the second, and that gain is counted. One that runs out of steps may have up to 50 meV left. The size correction (after Kumagai and Oba) uses a static permittivity of 8.2 to 8.5 by axis.", "Only its likeliest places were calculated, so a lower one may have been missed. Only the nearest neighbours are listed, so longer bonds may be left out.", "The remaining notes are on the crystal's structure and ground state.", "The gap in r²SCAN is typically 20 to 30% too narrow, by our tests."], "caution": "Some of these results are doubtful; see the notes after them.", "values": {"host_band_gap_eV": 3.75, "stable_charges": [1, -1], "transition_levels": [{"charges": "+1/-1", "above_valence_band_eV": 2.21, "below_conduction_band_eV": 1.54}]}, "structure": {"cell": {"a": 3.726, "c": 26.625}, "sites": [["Zn", "4e", 0, 0, 0.1981], ["Zn", "4e", 0, 0, 0.4057], ["Be", "2a", 0, 0, 0], ["S", "2c", 0, 0.5, 0.25], ["S", "4f", 0, 0.5, 0.042], ["S", "4f", 0, 0.5, 0.6462]], "relaxed_in": "r²SCAN", "starting_structure": "a calculated one, made by putting other elements into a structure from the Materials Project or the Crystallography Open Database and relaxing it with the learned potential PET-OMat"}, "ground_state": {"method": "r²SCAN", "program": "our DFT code", "energy_above_hull_meV_per_atom": 22, "magnetic_order": "none"}, "notes_on_the_results": {"notes": ["VASP then ran HSE06 on three of the defect's structures and on the perfect cell, with the atoms held. Those are the states that were stable in r²SCAN or might become so, and the hybrid hasn't tested any other charge. The valence-band top is the perfect cell's highest level, moved by r²SCAN's step from its k-point to the true top, and the gap of 3.8 eV is HSE06's by our DFT code.", "As the Fermi level rises through the gap, the defect's charge goes from +1 to −1. (+1/−1) lies 2.21 eV above the valence-band top and 1.54 eV below the conduction-band bottom. It takes more than one electron at once (negative U), and there the charge 0 lies 0.49 eV higher.", "Counting from the valence-band top, the study from r²SCAN's energies, in the same gap, has (+1/−1) at 2.16 eV.", "At a charge of +1, it has 1 S at 1.36 Å, and one Zn atom has moved 0.7 Å away from it. At a charge of −1, it has 2 Zn at 1.73 to 1.79 Å.", "HSE06 often makes so wide a gap too narrow, by a few tenths of an eV or, in the widest, by over 2 eV, so levels may lie further from one edge or both than is given, and one just inside the true gap may be missed."]}, "run_times": {"this_property": ["Our DFT code, r²SCAN single point (10 atoms, 49 k-points): 4 s on 4 vCPUs (Intel Xeon 6975P-C).", "Our DFT code, HSE06 single point with band energies (10 atoms, 25 k-points, bands at 3 k-points): 27 s on 16 vCPUs (AMD EPYC).", "Our DFT code, r²SCAN single point with band energies (10 atoms, 144 k-points, bands at 4 k-points): 11 s on 4 vCPUs (AMD EPYC).", "Our DFT code, r²SCAN DFPT Γ-point phonons, permittivity and Born charges with their ground state (10 atoms, 49 k-points, further k-points of its own for the field's response): 24 s on 16 vCPUs (AMD EPYC).", "pydefect, finite-size charge corrections, 12 runs: 2 to 3 s each on 4 vCPUs, summing to 29 s.", "Its runs, timed or not, include those on the perfect crystal, and the semilocal search for the defect's structures."]}}